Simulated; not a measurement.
{"formula": "TaRhPt3", "space_group": "C2/c", "property": "optical response and colour of a metal", "method": {"name": "r²SCAN", "program": "dft", "known_error": "In our tests on 21 metals, its reflectance near 633 nm missed the measured one by 4 percentage points in the median, but by 19 to 28 in copper, TiN and AuAl₂, and in an earlier test by 38 in VN."}, "notes": ["The spectrum is that of independent particles, without local fields or spin–orbit coupling. The free electrons' damping isn't calculated, but taken as 0.1 eV. The transitions between bands are smeared by 0.1 eV, and their lifetimes, which would smooth peaks and dips, are left out.", "A reflectance is a flat surface's at normal incidence, and the colour is that of its mirror reflection in daylight. They and ε are means over polarisations. The film is free-standing and has that mean ε, and the sunlight is AM1.5G. The sphere is far smaller than the wavelength, and a value for a range is a mean over photon energy. The dip is the lowest clear local minimum from 390 to 750 nm, and its place is only rough.", "The lowest plasmon is taken as the first energy at which ε₁ rises through zero with an ε₂ under 2, or under 5 if that zero is sharp."], "values": {"unscreened_plasma_energy_of_free_electrons_eV": 3.35, "least_unscreened_plasma_energy_over_polarisations_eV": 2.77, "polarisation_of_plasmon_and_onset": "in the direction in which the crystal conducts best", "lowest_plasmon_eV": null, "interband_onset_eV": null, "reflectance_percent": {"450 nm": 58, "550 nm": 55, "633 nm": 56, "650 nm": 56}, "permittivity_at_633_nm": {"ε1": 3.8, "ε2": 26}, "dip_in_reflectance": {"wavelength_nm": 540, "reflectance_percent": 55}, "interband_ε2": {"0.5 eV": 122, "0.75 eV": 71, "1 eV": 47, "1.25 eV": 37, "1.5 eV": 32, "2 eV": 26, "3 eV": 27, "5 eV": 9.5}, "colour_CIELAB": {"L*": 79, "a*": 1, "b*": -2, "C*": 2}, "sunlight_absorbed_by_an_opaque_piece_percent": 37, "daylight_through_a_10_nm_film_percent": 16, "width_of_hyperbolic_range_eV": 0.0, "absorption_of_a_small_sphere_in_water_um2_per_um3": {"400 to 700 nm": 9.2, "700 to 1350 nm": 4.1}, "mean_interband_ε2_from_800_to_2500_nm": 56}, "structure": {"cell": {"a": 4.839, "b": 13.956, "c": 4.816, "beta": 110.33}, "sites": [["Ta", "4e", 0, 0.1511, 0.25], ["Rh", "4e", 0, 0.3481, 0.25], ["Pt", "4e", 0, 0.5522, 0.25], ["Pt", "4e", 0, 0.7476, 0.25], ["Pt", "4e", 0, 0.9466, 0.25]], "relaxed_in": "r²SCAN", "starting_structure": "a calculated one from the Alexandria database"}, "ground_state": {"method": "r²SCAN", "program": "dft", "energy_above_hull_meV_per_atom": 57, "magnetic_order": "none"}, "notes_on_the_results": {"notes": ["The free electrons' plasma energy is 3.35 eV (3.7 at 5° from c, 3.5 nearly perpendicular to the bc plane and 2.8 along b). The plasmon is given for light polarised in the direction in which the crystal conducts best. That polarisation's ε₁ first rises through zero at 2.09 eV, but with an ε₂ of 23 that is too damped to count as a plasmon. That polarisation has no plasmon up to 24 eV.", "For light polarised in the direction in which the crystal conducts best, the ε₂ of the transitions between bands is already over 1 at 0.3 eV, the lowest energy that is looked at, so no onset is given.", "At 633 nm, by axis, ε is −1.6 + 24i at 12° from c, 5.9 + 29i along b and 7.3 + 25i at 32° from a. Depending on the polarisation, the reflectance runs from 54 to 57%, a contrast of 4 points by the unrounded values.", "The absorption of a small sphere of it in water has no strong, clear peak between 0.5 and 5 eV, but rises to 52 μm² per μm³ by 5 eV. The sphere's plasmon needs ε₁ near −3.5 and a small ε₂.", "From 1.06 eV to 2.09 eV, ε₁ is negative for one polarisation and positive for another, and that is the widest of several such stretches. But to count as hyperbolic it has to be larger in size than ε₂ in both, and no such range is 0.05 eV wide. Within that stretch it comes nearest at 1.74 eV, where ε is −3.8 + 25i at 21° from c and 4.6 + 31i along b."]}, "run_times": {"this_property": ["r²SCAN single point with independent-particle optics (10 atoms, 450 k-points, 183 bands, k·p interpolation between the k-points): 96 s on 16 vCPUs (AMD EPYC)."]}}